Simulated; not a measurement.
{"formula": "HgCr2O4", "space_group": "Fd-3m", "property": "Bader charges", "method": {"name": "r²SCAN+U (U = 1 eV on Cr), with Bader's analysis of the density", "program": "our DFT code", "known_error": "In our tests on over 100 crystals, our DFT code's and VASP's mean charges of an element differed by 0.01 e in the median, and by about 0.3 e at most, in perchlorates, where our DFT code's match a calculation with all the electrons."}, "notes": ["A Bader charge is not an oxidation state: in a salt it's usually smaller, and in an alloy it also counts how the atoms share the space.", "Our own script averages the atoms' charges, and gives any maximum of the density on a bond between two like atoms of a non-metal or metalloid to those atoms.", "The values leave out spin–orbit coupling.", "The remaining notes are on the crystal's structure and ground state.", "In our tests on oxides, the gap in r²SCAN with a U missed measured ones by 0.5 eV on average, and was about as often too wide as too narrow.", "r²SCAN+U can choose the wrong magnetic order, or give one to a crystal that really has none."], "values": {"mean_charges_e": {"Hg": 1.03, "Cr": 1.86, "O": -1.19}, "mean_basin_volumes_Å3": {"Hg": 19.7, "Cr": 8.1, "O": 11.6}}, "structure": {"origin_choice": 2, "cell": {"a": 8.698}, "sites": [["Hg", "8a", 0.125, 0.125, 0.125], ["Cr", "16d", 0.5, 0.5, 0.5], ["O", "32e", 0.2708, 0.2708, 0.2708]], "relaxed_in": "r²SCAN+U (U = 1 eV on Cr)", "starting_structure": "a measured one from the Crystallography Open Database"}, "ground_state": {"method": "r²SCAN+U", "program": "our DFT code", "energy_above_hull_meV_per_atom": 9, "magnetic_order": "ferromagnetic"}, "notes_on_the_results": {"notes": ["The remaining notes are on the crystal's structure and ground state.", "The gap depends on the magnetic order: on the k-points of the final runs in r²SCAN+U, an order with opposed spins at +3.3 meV per Cr has a gap about 0.3 eV wider than the given order's."]}, "run_times": {"this_property": ["Our DFT code, r²SCAN+U single point with Bader charges (14 atoms, 6×6×6 k-mesh, spin-polarised): 31 s on 4 vCPUs (AMD EPYC)."]}}